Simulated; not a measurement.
{"formula": "PtAgAu2", "space_group": "Cmmm", "property": "relaxed structure and formation energy", "method": {"name": "r²SCAN", "program": "dft", "known_error": "On alloys and other crystals with few anions or none in our tests, it missed measured formation enthalpies by 0.05 eV per atom and volumes by 1.5% on average. Its competing phases and elements may have used any of our builds. Put on one zero, their energies agreed within 0.13 meV per atom in nine of ten, but about one magnetic run in fifty ended in another state."}, "notes": ["A learned potential took the relaxation's first steps, and DFT finished it. No distortion of lower symmetry was looked for, except any that an order of spins or orbitals brings, so the crystal may be unstable against one.", "The values with spin–orbit coupling rest on a further run, with no atom moved. All the others leave it out.", "The hull is built from a list of measured and predicted phases of these elements, in the same method. Most of those were relaxed by a learned potential and then loosely by DFT, which in a few left the potential's cell as it was.", "In our tests the cohesive energies of 22 transition metals missed by 0.4 eV per atom on average, and a compound carries its elements' errors in proportion.", "The states at the Fermi level are averaged over about 0.1 eV.", "The formation energy is relative to fcc Pt, fcc Ag and fcc Au."], "values": {"formation_energy_eV_per_atom": -0.048, "energy_above_hull_meV_per_atom": 5, "cohesive_energy_eV_per_atom": 3.9, "band_gap_eV": 0.0, "states_at_fermi_level_per_eV_per_atom": 0.31, "unenhanced_sommerfeld_coefficient_mJ_per_K2_per_mol_of_atoms": 0.72, "density_g_per_cm3": 17.25, "volume_Å3_per_atom": 16.77, "magnetic_order": "none", "formation_energy_with_spin_orbit_eV_per_atom": -0.044, "band_gap_with_spin_orbit_eV": 0.0, "states_at_fermi_level_with_spin_orbit_per_eV_per_atom": 0.34, "dimensions_of_bonding": 3, "is_polar": false, "nearest_neighbours_Å": {"Ag–Au": 2.85, "Pt–Au": 2.85}, "neighbours": {"Pt": "8 Au at 2.85 Å, 2 Pt at 2.93 Å and 2 Ag at 2.94 Å [cuboctahedron]", "Ag": "8 Au at 2.85 Å, 2 Ag at 2.93 Å and 2 Pt at 2.94 Å [cuboctahedron]", "Au": "4 Pt at 2.85 Å, 4 Ag at 2.85 Å and 4 Au (2 at 2.93 and 2 at 2.94 Å) [cuboctahedron]"}, "lowest_mixture_of_other_formulas": [{"formula": "AgAu3", "space_group": "Pm-3m", "share_of_atoms": 0.667, "formation_energy_eV_per_atom": -0.06, "structure_is_from": "the Materials Project"}, {"formula": "PtAg", "space_group": "R-3m", "share_of_atoms": 0.167, "formation_energy_eV_per_atom": -0.082, "structure_is_from": "the Materials Project"}, {"formula": "Pt", "share_of_atoms": 0.167}], "energy_above_that_mixture_meV_per_atom": 5}, "structure": {"cell": {"a": 5.871, "b": 7.807, "c": 2.927}, "sites": [["Pt", "2a", 0, 0, 0], ["Ag", "2b", 0.5, 0, 0], ["Au", "4f", 0.25, 0.25, 0.5]], "relaxed_in": "r²SCAN", "before_relaxation": {"source": "a calculated one from the Alexandria database", "space_group": "Cmmm", "cell": {"a": 5.917, "b": 7.867, "c": 2.963}, "sites": [["Pt", "2a", 0, 0, 0], ["Ag", "2b", 0.5, 0, 0], ["Au", "4f", 0.25, 0.25, 0.5]]}}, "notes_on_the_results": {"notes": ["Another structure of this formula, one built by analogy with a form of PdAgAu₂, in space group Fm-3m, lies 53 meV per atom above the crystal.", "No lower state came from starting with parallel spins."]}, "run_times": {"relaxation_and_ground_state": ["The learned potential PET-MAD, first guess at the structure, which DFT may not use (4 atoms): 12 s on 4 vCPUs (Intel Xeon).", "r²SCAN single point, 4 runs (4 atoms): from 6 s (432 k-points, light settings) to 10 s (432 k-points, spin-polarised, light settings) on 4 vCPUs (AMD EPYC), summing to 32 s.", "r²SCAN relaxation (4 atoms, 600 k-points, 8 steps): 18 s on 4 vCPUs (AMD EPYC).", "r²SCAN relaxation (4 atoms, 3,146 k-points, 6 steps): 21 s on 16 vCPUs (AMD EPYC).", "r²SCAN single point with band energies (4 atoms, 704 k-points, bands at 490 k-points): 16 s on 4 vCPUs (AMD EPYC).", "r²SCAN single point with density of states (4 atoms, 2,000 k-points): 19 s on 4 vCPUs (AMD EPYC).", "r²SCAN+SOC single point with density of states (4 atoms, 2,000 k-points): 24 s on 16 vCPUs (AMD EPYC).", "Together these used 18 vCPU-minutes."]}}